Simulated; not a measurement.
{"formula": "RbGdHgS3", "space_group": "Cmcm", "property": "band gap", "method": {"name": "HSE06, without phonons or spin–orbit coupling, but for the values that name the coupling", "program": "dft", "known_error": "In our tests on 150 semiconductors to which it gave 1 to 4 eV, HSE06 missed the measured gap by 0.3 eV on average, and was up to about 1 eV too narrow in ionic ones."}, "notes": ["Whether the gap is direct is judged in the zone of the magnetic cell, which is twice as large as the crystal's primitive cell and folds its bands.", "That is with the moments along c, and is only an estimate, since a magnet's band edges may be other states in the two methods.", "The remaining notes are on the crystal's structure and ground state.", "r²SCAN+rVV10 can choose the wrong magnetic order, or give one to a crystal that really has none."], "structure": {"cell": {"a": 4.13, "b": 14.609, "c": 10.701}, "sites": [["Rb", "4c", 0, 0.2624, 0.25], ["Gd", "4a", 0, 0, 0], ["Hg", "4c", 0, 0.5536, 0.25], ["S", "4c", 0, 0.9399, 0.25], ["S", "8f", 0, 0.3737, 0.5425]], "relaxed_in": "r²SCAN+rVV10", "starting_structure": "a calculated one, made by putting other elements into a structure from the Materials Project or the Crystallography Open Database and relaxing it with the learned potential PET-OMat"}, "values": {"band_gap_eV": 2.93, "gap_type": "direct", "least_direct_gap_eV": 2.93, "band_gap_with_spin_orbit_eV": 2.89}, "ground_state": {"method": "r²SCAN+rVV10", "program": "dft", "energy_above_hull_meV_per_atom": 24, "band_gap_eV": 2.29, "band_gap_with_spin_orbit_eV": 2.25, "magnetic_order": "antiferromagnetic"}, "notes_on_the_results": {"notes": ["The gap with spin–orbit coupling is HSE06's, less the 0.04 eV that the coupling takes from the gap in r²SCAN+rVV10 on this structure."]}, "run_times": {"this_property": ["HSE06 single point with band energies (24 atoms, 12 k-points, bands at 6 k-points, spin-polarised): 52 s on 32 vCPUs (Intel Xeon)."]}}